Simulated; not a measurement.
{"formula": "LuIr", "space_group": "Pm-3m", "property": "relaxed structure and ground state", "method": {"name": "PBE", "program": "dft", "in_general": "The crystal is relaxed with density functional theory in a plane-wave PAW code, using PBE, a GGA functional, with spin. DFT starts from a learned potential's guess (PET-MAD or PET-OMat) where that lies near the starting structure, and from the starting structure too where the guess goes far. A few collinear magnetic orders are tried wherever a moment survives, and the relaxation keeps the starting symmetry unless such an order lowers it. All this is at 0 K, for perfectly ordered crystals, without zero-point energy, spin–orbit coupling, a Hubbard U or long-range dispersion forces."}, "structure": {"cell": {"a": 3.36}, "sites": [["Lu", "1a", 0, 0, 0], ["Ir", "1b", 0.5, 0.5, 0.5]], "relaxed_in": "PBE", "starting_structure": "a measured one from the Crystallography Open Database", "before_relaxation": {"space_group": "Pm-3m", "cell": {"a": 3.332}, "sites": [["Lu", "1a", 0, 0, 0], ["Ir", "1b", 0.5, 0.5, 0.5]]}}, "values": {"volume_Å3_per_atom": 18.96, "density_g_per_cm3": 16.08, "formation_energy_eV_per_atom": -0.889, "band_gap_eV": 0.0, "magnetic_order": "none"}, "measured": ["Measured at an unlisted temperature: a = 3.332 Å (Dwight et al., Acta Crystallographica 18, 835, 1965; COD 2310895). The relaxed volume is 2.5% larger."], "notes_on_the_results": {"notes": ["Relaxed LuIr: space group Pm-3m, 2 atoms in the primitive cell, 18.96 Å³ per atom, 16.08 g/cm³", "Neighbours: Lu has 8 Ir at 2.91 Å and 6 Lu at 3.36 Å. Ir has 8 Lu at 2.91 Å and 6 Ir at 3.36 Å.", "Formation energy: −0.889 eV per atom, from hcp Lu (space group P6_3/mmc) and fcc Ir (space group Fm-3m).", "Magnetism: no moments. No lower state came from starting with parallel spins. The first, coarse run had moments, which died in the relaxation.", "Band gap (PBE): none, so it is a metal. The density of states at the Fermi level, averaged over about 0.1 eV, is 0.36 per eV per atom."]}, "run_times": {"this_calculation": ["PBE single point, 4 runs (2 atoms): from 1 s (1,458 k-points, light settings) to 5 s (1,458 k-points, spin-polarised, light settings) on 4 vCPUs (AMD EPYC), summing to 12 s.", "PBE relaxation, 3 runs (2 atoms): from 10 s (5,488 k-points, 4 steps) to 34 s (2,916 k-points, spin-polarised, 5 steps) on 4 vCPUs, summing to 75 s.", "PBE single point with band energies (2 atoms, 1,024 k-points, bands at 190 k-points): 4 s on 4 vCPUs (AMD EPYC).", "Together these used 6.1 vCPU-minutes."]}}